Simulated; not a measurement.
{"formula": "LaNiPdSi2", "space_group": "I-4m2", "property": "surface energy and work function", "of": {"face": "(0 0 1)", "terminations": ["La, with Si at 1.24 Å beneath it as cut", "Si, with NiPd at 1.21 Å beneath it as cut"]}, "method": {"name": "r²SCAN on a slab", "program": "dft", "known_error": "In our r²SCAN tests, work functions were 0.2 eV too low on average and up to 0.7 (37 faces of 16 crystals), and five elements' mean surface energies within 21% of measurement; compounds' are untested."}, "notes": ["The slab has no spin, so any moment that Ni would take up at the face is left out.", "The surface stress is rough: in our test on one face of a metal, it went from 0.8 to 1.9 N/m with the mesh and the thickness.", "The cut breaks 22.6 La–Si (3.22 Å), 11.3 La–Ni (3.23 Å), 11.3 La–Pd (3.23 Å) and 5.7 Si–Si (2.49 Å) bonds per nm², for the two new faces together.", "The slab's two sides differ, so its energy and stress are their means, and any pair of numbers is in the order of the terminations.", "The slab is bare and stoichiometric. A learned potential (PET-OMat) chose its cut and starting positions, from which r²SCAN relaxed it, with its middle held. A reconstruction may have been missed, and no other thickness was tried."], "values": {"mean_surface_energy_J_per_m2": 1.49, "work_function_eV": [2.36, 4.76], "mean_tensile_surface_stress_averaged_over_directions_N_per_m": 0.8, "outer_atoms_move_out_from_slab_middle_A": [{"La": -0.2}, {"Si": -0.23}]}, "structure": {"cell": {"a": 4.206, "c": 9.8}, "sites": [["La", "2a", 0, 0, 0], ["Ni", "2c", 0, 0.5, 0.25], ["Pd", "2d", 0, 0.5, 0.75], ["Si", "4e", 0, 0, 0.3731]], "relaxed_in": "r²SCAN", "starting_structure": "a calculated one from the Alexandria database", "slab": {"atoms": 15, "thickness_A": 14.7, "surface_cell": {"a": 4.21, "b": 4.21, "gamma": 90.0}}}, "ground_state": {"method": "r²SCAN", "program": "dft", "energy_above_hull_meV_per_atom": 32, "magnetic_order": "none"}, "notes_on_the_results": {"notes": ["Another cut of this face gives 1.51 J/m², as the mean of its two sides.", "Another cut of this face gives 1.55 J/m²."]}, "run_times": {"this_property": ["The learned potential PET-OMat, first guess at the structure, which DFT may not use (5 atoms): 11 s on 4 vCPUs (AMD EPYC).", "The learned potential PET-OMat, screening and relaxations of candidate slabs, 3 runs (at most 112 atoms): from 25 s (1 face) to 2.7 min (13 faces) on 16 vCPUs (AMD EPYC), summing to 3.6 min.", "r²SCAN relaxation in a fixed cell, 6 runs (cell with vacuum): from 39 s (15 atoms, 81 k-points, 5 steps) to 2.0 min (30 atoms, 45 k-points, 5 steps) on 16 vCPUs, summing to 7.0 min.", "r²SCAN single point, 9 runs: from 26 s (20 atoms, 169 k-points, cell with vacuum) to 3.0 min (40 atoms, 70 k-points, cell with vacuum) on 16 vCPUs, summing to 13 min.", "r²SCAN single point, 3 runs (5 atoms): from 1.8 min to 2.9 min (both of those: 2,366 k-points) on 4 vCPUs (Intel Xeon), summing to 6.7 min.", "Together these used 6.7 vCPU-hours.", "These runs were for 6 cuts of its faces together."]}}